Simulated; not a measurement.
{"material": "P6/mmm BaAg₅(0001) on Fm-3m HoTe(100)", "family": "joints between two conductors", "design": {"substrate": "HoTe", "film": "BaAg5", "fit": 1}, "method": "One abrupt interface between two stoichiometric slabs in vacuum, at 0 K, with the film strained to the substrate. Indices are on the axes of each space group's standard setting. Each crystal was relaxed beforehand in r²SCAN+rVV10 in VASP. The learned potential PET-MAD ranked its faces and endings, and with D3 chose the arrangement, and but for magnetic metals and some other magnets set the film's thinning and inner displacements and each slab's far face, which DFT holds as they are. r²SCAN+rVV10 in our DFT code (PAW, 480 eV, dipole correction) relaxed up to 6 Å on each side of the interface, and the same atoms of each slab alone, for up to three pairs of endings. The values are those of the pair with the highest work of separation less the cost of its two cuts, which is the potential's less what the bare slabs gain in DFT.", "check_against_measurements": {"summary": "The works were compared with published values for 30 pairs. The 6 pairs of solid elements, whose values rest on estimated surface energies, were 0.27 J/m² off (root mean square), but the 24 of a metal on a carbide, nitride or boride, mostly measured as liquid drops and then raised by 28% (the median by which the solid metals' calculated surface energies exceed their liquids' measured surface tensions), were 1.3 J/m² too high on average, and their differences hardly beat predicting none (1.15 against 1.26 J/m²). The work functions of 41 faces, nearly all of elements, were 0.31 eV off, and 0.11 eV too low on average. Works between other compounds, and the distance, are unchecked. About a fifth of the library was added after this comparison: most of its magnets, ordered alloys and semimetals, every crystal of over 24 atoms, and those with Pr, Nd or a noble gas.", "properties": {"work of separation": {"bar": "missed, with an error in a change of 1.18 J/m², against a bar of 0.45 and 1.44 for predicting no change", "least_change_taken_as_resolved": "1.45 J/m²"}, "contact potential": {"bar": "missed, with an error in a change of 0.41 eV, against a bar of 0.30 and 0.82 for predicting no change", "least_change_taken_as_resolved": "0.45 eV"}}}, "known_limit": "Where our DFT code holds a lanthanide's 4f shell in the core, it uses pslibrary's PAW files with an added f projector. That projector was set by agreement with VASP, so a repeat in VASP isn't wholly independent.", "warnings": ["The 4f electrons of Ho are held in the core, as for a trivalent atom, by pslibrary's PAW files with an added f projector that was set by agreement with VASP.", "Nothing tests how far the two crystals would react in time, or whether this interface could be grown. Other faces, endings or oxygen contents can give very different values."], "substrate": {"formula": "HoTe", "space_group": "Fm-3m", "lattice_lengths_A": [6.089, 6.089, 6.089], "face": "(100)", "cells_in_the_ending": 1, "outer_planes_before_relaxing": "HoTe, HoTe at 3.0 Å", "on_the_relaxed_bare_face": "each element's outermost atom lies at a depth of 0.0 Å for Te and 0.7 Å for Ho", "bare_work_function_eV": 3.32}, "film": {"formula": "BaAg5", "space_group": "P6/mmm", "lattice_lengths_A": [5.825, 5.825, 4.541], "face": "(0001)", "cells_in_the_ending": 1, "outer_planes_before_relaxing": "Ag₃, BaAg₂ at 2.3 Å", "on_the_relaxed_bare_face": "each element's outermost atom lies at a depth of 0.0 Å for Ag and 2.0 Å for Ba", "note": "The lattice lengths are the unstrained crystal's, and the bare levels the strained film's.", "bare_work_function_eV": 4.07}, "fit": "3 cells of BaAg₅(0001) on 5 of HoTe(100), with [11-20] along [001], in 92.7 Å² and 94 atoms; the film is strained by +4.5% and +0.6% in the plane and −2.2% along its normal", "values": {"work_of_separation_J_per_m2": 1.03, "shortest_distance_across_A": 2.86, "contact_potential_eV": 0.75}, "standard_errors": {}, "definitions": {"work_of_separation_J_per_m2": "The energy to part the interface into two relaxed slabs, with the film still strained.", "shortest_distance_across_A": "The shortest distance between an atom of the substrate and one of the film.", "contact_potential_eV": "The film's work function less the substrate's, on the bare faces that join."}, "search": ["the learned potential PET-MAD, with D3's dispersion, relaxed 32 placings of 2 pairs of endings, and has a work of separation of 0.92 J/m² for this one", "HoTe ends, before relaxing and in one cell of its face, in HoTe, HoTe at 3.0 Å", "BaAg₅ ends, before relaxing and in one cell of its face, in Ag₃, BaAg₂ at 2.3 Å", "the potential has no spin, and was given Y in place of Ho"], "other_endings": ["in the same DFT with BaAg₅ ending in BaAg₂, Ag₃ at 2.3 Å, which ranks 0.09 J/m² behind: contact potential −0.25 eV and work of separation 0.94 J/m², with a bare work function of 3.06 eV for BaAg₅ and Ag–Te nearest across (its joined cell's furthest atom, of Ho, moved 0.50 Å)"], "bonding": "shortest distance across 2.86 Å (Ag–Te, the film's atom first); contacts within 1.17 times their covalent radii and 0.7 Å of both atoms' shortest: Ag–Te 6.5 per nm² at 2.86–3.10 Å, Ag–Ho 12.9 per nm² at 2.98–3.55 Å", "structure": {"cell_A": [[4.305, 4.305, 0.0], [-12.916, 8.611, 0.0], [0.0, 0.0, 38.4]], "symbols": "Ho Te Ho Te Ho Te Ho Te Ho Te Ho Te Ho Te Ho Te Ho Te Ho Te Ho Te Ho Te Ho Te Ho Te Ho Te Ho Te Ho Te Ho Te Ho Te Ho Te Ba Ag Ag Ag Ag Ag Ba Ag Ag Ag Ag Ag Ba Ag Ag Ag Ag Ag Ba Ag Ag Ag Ag Ag Ba Ag Ag Ag Ag Ag Ba Ag Ag Ag Ag Ag Ba Ag Ag Ag Ag Ag Ba Ag Ag Ag Ag Ag Ba Ag Ag Ag Ag Ag", "substrate_atoms": 40, "positions_from_the_learned_potential_A": [[-6.45, 10.73, 8.15], [-8.6, 8.58, 7.46], [-8.6, 8.57, 10.57], [-6.45, 10.73, 11.11], [-6.48, 10.71, 14.23], [-8.65, 8.58, 13.89], [-8.78, 8.43, 16.98], [-6.64, 10.58, 17.22], [-2.14, 6.43, 8.15], [-4.3, 4.27, 7.46], [-4.3, 4.27, 10.57], [-2.14, 6.42, 11.11], [-2.07, 6.52, 14.38], [-4.24, 4.36, 13.88], [-4.3, 4.27, 16.97], [-2.16, 6.46, 17.43], [-6.45, 6.43, 8.15], [-4.3, 8.58, 7.46], [-4.3, 8.57, 10.57], [-6.45, 6.42, 11.11], [-6.49, 6.41, 14.23], [-4.31, 8.56, 13.88], [-4.15, 8.77, 16.98], [-6.32, 6.62, 17.22], [-10.75, 10.73, 8.15], [-8.6, 12.88, 7.46], [-8.6, 12.88, 10.57], [-10.75, 10.73, 11.11], [2.11, 2.13, 14.22], [-8.63, 12.87, 13.86], [-8.74, 12.77, 16.91], [2.01, 2.02, 17.22], [-2.14, 2.12, 8.15], [0.01, 4.27, 7.46], [0.01, 4.27, 10.57], [-2.14, 2.12, 11.11], [-2.19, 2.11, 14.27], [-0.04, 4.28, 13.86], [0.14, 4.46, 16.95], [-1.96, 2.25, 17.28], [-1.79, 7.05, 30.94], [0.66, 4.61, 30.83], [-2.8, 3.76, 30.83], [-1.07, 4.18, 28.63], [-3.94, 4.89, 28.58], [1.08, 6.33, 28.63], [-1.79, 7.04, 26.38], [0.6, 4.65, 26.38], [-2.75, 3.69, 26.38], [-1.05, 4.17, 24.14], [-3.94, 4.88, 24.15], [1.08, 6.3, 24.2], [-1.82, 7.01, 21.89], [0.69, 4.69, 21.93], [-2.73, 3.57, 21.98], [-1.11, 4.2, 19.8], [-3.98, 4.88, 19.9], [0.79, 6.39, 19.7], [-0.35, 1.31, 30.94], [-10.83, 7.48, 30.83], [-9.98, 10.93, 30.83], [-8.25, 11.35, 28.63], [1.8, 3.46, 28.58], [-10.4, 9.2, 28.63], [-0.35, 1.3, 26.38], [-10.88, 7.52, 26.38], [-9.92, 10.87, 26.38], [-8.24, 11.39, 24.12], [1.81, 3.46, 24.16], [-10.39, 9.21, 24.12], [-0.28, 1.33, 21.73], [-10.79, 7.48, 21.9], [-9.95, 10.98, 21.9], [-8.26, 11.51, 19.73], [1.87, 3.69, 19.63], [-10.2, 9.16, 19.75], [-7.53, 8.49, 30.94], [-5.08, 6.04, 30.83], [-4.24, 9.5, 30.83], [-6.81, 5.61, 28.63], [-5.37, 10.63, 28.58], [-4.66, 7.76, 28.63], [-7.53, 8.48, 26.38], [-5.14, 6.09, 26.38], [-4.18, 9.43, 26.38], [-6.83, 5.6, 24.21], [-5.38, 10.65, 24.17], [-4.66, 7.77, 24.16], [-7.51, 8.53, 21.81], [-5.25, 6.1, 22.01], [-4.16, 9.52, 21.97], [-6.76, 5.36, 19.75], [-9.39, 6.42, 19.64], [-4.61, 7.74, 19.84]], "relaxed_positions_A": [[-6.45, 10.73, 8.15], [-8.6, 8.58, 7.46], [-8.6, 8.57, 10.57], [-6.45, 10.73, 11.11], [-6.47, 10.72, 14.2], [-8.64, 8.59, 13.87], [-8.78, 8.42, 16.96], [-6.68, 10.6, 17.18], [-2.14, 6.43, 8.15], [-4.3, 4.27, 7.46], [-4.3, 4.27, 10.57], [-2.14, 6.42, 11.11], [-2.1, 6.49, 14.34], [-4.27, 4.33, 13.89], [-4.43, 4.19, 16.99], [-2.27, 6.4, 17.38], [-6.45, 6.43, 8.15], [-4.3, 8.58, 7.46], [-4.3, 8.57, 10.57], [-6.45, 6.42, 11.11], [-6.54, 6.38, 14.21], [-4.35, 8.52, 13.86], [-4.18, 8.81, 16.97], [-6.33, 6.64, 17.17], [-10.75, 10.73, 8.15], [-8.6, 12.88, 7.46], [-8.6, 12.88, 10.57], [-10.75, 10.73, 11.11], [2.11, 2.14, 14.19], [-8.63, 12.88, 13.86], [-8.82, 12.79, 16.94], [1.97, 1.99, 17.17], [-2.14, 2.12, 8.15], [0.01, 4.27, 7.46], [0.01, 4.27, 10.57], [-2.14, 2.12, 11.11], [-2.24, 2.07, 14.22], [-0.08, 4.25, 13.85], [0.16, 4.5, 16.96], [-1.98, 2.31, 17.19], [-1.76, 7.05, 30.9], [0.69, 4.61, 30.8], [-2.77, 3.76, 30.8], [-1.04, 4.18, 28.59], [-3.9, 4.89, 28.55], [1.12, 6.33, 28.59], [-1.75, 7.04, 26.35], [0.64, 4.65, 26.35], [-2.71, 3.69, 26.35], [-1.02, 4.17, 24.11], [-3.93, 4.86, 24.12], [1.09, 6.3, 24.16], [-1.78, 7.01, 21.76], [0.72, 4.68, 21.9], [-2.7, 3.57, 21.97], [-1.06, 4.18, 19.8], [-3.96, 4.83, 19.86], [0.86, 6.37, 19.66], [-0.32, 1.31, 30.9], [-10.79, 7.48, 30.8], [-9.94, 10.93, 30.8], [-8.21, 11.35, 28.59], [1.84, 3.46, 28.55], [-10.37, 9.2, 28.59], [-0.32, 1.3, 26.35], [-10.84, 7.52, 26.35], [-9.89, 10.87, 26.35], [-8.19, 11.4, 24.1], [1.86, 3.47, 24.13], [-10.32, 9.22, 24.1], [-0.24, 1.34, 21.7], [-10.73, 7.52, 21.88], [-9.89, 10.96, 21.88], [-8.18, 11.56, 19.72], [1.96, 3.69, 19.59], [-10.13, 9.19, 19.7], [-7.5, 8.49, 30.9], [-5.05, 6.04, 30.8], [-4.2, 9.5, 30.8], [-6.78, 5.61, 28.59], [-5.34, 10.63, 28.55], [-4.62, 7.76, 28.59], [-7.49, 8.48, 26.35], [-5.1, 6.09, 26.35], [-4.15, 9.43, 26.35], [-6.8, 5.6, 24.17], [-5.32, 10.66, 24.14], [-4.62, 7.78, 24.12], [-7.44, 8.55, 21.74], [-5.22, 6.08, 21.98], [-4.11, 9.52, 21.92], [-6.72, 5.36, 19.69], [-9.35, 6.46, 19.6], [-4.59, 7.72, 19.82]], "largest_force_eV_per_A": 0.021}, "run_times": ["structure search with the learned potential PET-MAD and D3 (94 atoms): 86 s on 16 vCPUs (Intel Xeon).", "r²SCAN+rVV10 relaxation of a slab in our DFT code, 5 runs (40 to 94 atoms): 42 to 407 s each on 16 vCPUs (AMD EPYC, Intel Xeon).", "r²SCAN+rVV10 single point of a slab in our DFT code, 5 runs (40 to 94 atoms): 29 to 679 s each on 16 vCPUs (AMD EPYC, Intel Xeon)."]}